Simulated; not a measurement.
{"formula": "PtSn", "space_group": "Pnma", "property": "electric field gradients and quadrupole couplings", "method": {"name": "r²SCAN", "program": "dft", "known_error": "These runs use's own PAW data, which differ from the ground state's."}, "notes": ["The gradients are for atoms at rest. Vzz is the tensor's principal value of largest size.", "Spin–orbit coupling is left out, which can move the gradients at and beside Pt and Sn. In our tests it moved some heavy elements' by next to nothing, and Bi's in Bi₂Se₃ by over half.", "We haven't compared a gradient at Pt with measurement, so the known error doesn't cover it."], "caution": "Some of these results are doubtful; see the notes after them.", "values": {"sites": {"Pt": {"Vzz_1e21_V_per_m2": 3.37, "asymmetry": 0.41, "Vzz_axis": "along b"}, "Sn": {"Vzz_1e21_V_per_m2": 9.87, "asymmetry": 0.76}}}, "structure": {"cell": {"a": 6.158, "b": 3.974, "c": 6.401}, "sites": [["Pt", "4c", 0.0078, 0.25, 0.1929], ["Sn", "4c", 0.1927, 0.25, 0.5934]], "relaxed_in": "r²SCAN", "starting_structure": "a calculated one from the Alexandria database"}, "ground_state": {"method": "r²SCAN", "program": "dft", "energy_above_hull_meV_per_atom": 77, "magnetic_order": "none"}, "notes_on_the_results": {"notes": ["At Pt, a coarser mesh of k-points changes the gradient by 7%.", "By Löwdin's projections in the DFT code, Pt's d orbitals hold 9.09 electrons, and dxy + dx²−y² − (dxz + dyz)/2 − dz² is 0.00, with z along the axis of Vzz. These counts move charge from anions to cations, so they compare only between sites with like neighbours, and to about 0.03 electron. A positive imbalance makes Vzz more positive, but uneven p orbitals, which aren't counted, often outweigh it.", "The gradient at Pt is what is left of large parts that cancel.", "At Sn, a coarser mesh of k-points may change the gradient by up to a quarter, or by 0.04 × 10²¹ V/m² where it is small.", "The remaining notes are on the crystal's structure and ground state.", "The crystal lies 77 meV per atom above another structure of this formula, a measured one (COD 1539840) in space group P6_3/mmc."]}, "run_times": {"this_property": ["r²SCAN single point with electric field gradients (8 atoms, 2,520 k-points): 61 s on 4 vCPUs (Intel Xeon).", "r²SCAN single point with electric field gradients on a coarser k-mesh as a check (8 atoms, 1,176 k-points): 82 s on 4 vCPUs (Intel Xeon).", "r²SCAN single point (8 atoms, 540 k-points): 49 s on 4 vCPUs (Intel Xeon).", "Together these used 13 vCPU-minutes."]}}